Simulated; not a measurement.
{"formula": "Ti3Te4", "space_group": "C2/m", "property": "a calculation that gave no result", "of": {"calculation": "small strains"}, "method": {"name": "small strains, for the crystal as relaxed in r²SCAN+rVV10", "program": "The DFT code for the ground state"}, "notes": ["The remaining notes are on the crystal's structure and ground state.", "r²SCAN+rVV10 can give a metal moments that are too large, or that the real one lacks, and can choose the wrong order."], "structure": {"cell": {"a": 14.508, "b": 3.856, "c": 6.979, "beta": 117.91}, "sites": [["Ti", "2a", 0, 0, 0], ["Ti", "4i", 0.2506, 0, 0.2981], ["Te", "4i", 0.1092, 0, 0.4517], ["Te", "4i", 0.3634, 0, 0.0308]], "relaxed_in": "r²SCAN+rVV10", "starting_structure": "a calculated one from the Materials Project"}, "ground_state": {"method": "r²SCAN+rVV10", "program": "dft", "energy_above_hull_meV_per_atom": 0, "magnetic_order": "ferrimagnetic"}, "notes_on_the_results": {"notes": ["A strained cell's electrons did not reach self-consistency.", "The remaining notes are on the crystal's structure and ground state.", "Spin–orbit coupling takes the ground state's density of states at the Fermi level from 0.54 to 0.69 per eV per atom."]}, "run_times": {"this_calculation": ["r²SCAN+rVV10 relaxation in a fixed cell for the elastic constants, 8 runs (7 atoms, 2,304 k-points, spin-polarised): from 4.8 min (4 steps) to 40 min (6 steps) on 16 vCPUs, summing to 1.7 h.", "r²SCAN+rVV10 relaxation in a fixed cell for the elastic constants, with its SCF unconverged, 6 runs (7 atoms, 2,304 k-points, spin-polarised): from 7.5 min (1 step) to 49 min on 16 vCPUs, summing to 2.1 h.", "Together these used 62 vCPU-hours."]}}